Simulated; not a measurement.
{"formula": "MgSO4·4H2O", "space_group": "P2_1/c", "property": "band gap", "method": {"name": "HSE06, without phonons or spin–orbit coupling, but for the values that name the coupling", "program": "dft", "known_error": "In our tests on crystals of molecules or rare-gas atoms, HSE06's gap was 2 to 4.6 eV narrower than our G₀W₀'s and 3.8 narrower than one measured band gap, though 0.3 above one edge of absorption."}, "notes": ["HSE06's band edges were sought on its k-mesh, at points where the ground state's bands lie at or near their edges, and where its own levels pointed to a narrower gap. So a place that symmetry doesn't fix is usually taken from those bands, and is only rough.", "Coordinates of k are in the reciprocal axes of the conventional cell."], "structure": {"cell": {"a": 5.794, "b": 13.444, "c": 9.681, "beta": 126.13}, "sites": [["Mg", "4e", 0.151, 0.1038, 0.2228], ["H", "4e", 0.0428, 0.7362, 0.7199], ["H", "4e", 0.1076, 0.0872, 0.483], ["H", "4e", 0.1359, 0.5223, 0.1701], ["H", "4e", 0.1418, 0.1911, 0.7247], ["H", "4e", 0.3362, 0.6839, 0.0401], ["H", "4e", 0.3803, 0.094, 0.0439], ["H", "4e", 0.3597, 0.5958, 0.942], ["H", "4e", 0.4698, 0.1914, 0.1529], ["S", "4e", 0.3714, 0.6076, 0.6738], ["O", "4e", -0.0067, 0.0783, 0.3594], ["O", "4e", 0.0373, 0.2494, 0.2174], ["O", "4e", 0.2399, 0.5471, 0.7391], ["O", "4e", 0.2572, 0.5757, 0.4981], ["O", "4e", 0.3132, 0.7135, 0.6795], ["O", "4e", 0.3172, 0.1424, 0.0891], ["O", "4e", 0.3135, 0.0907, 0.715], ["O", "4e", 0.4437, 0.6243, 0.055]], "relaxed_in": "r²SCAN+rVV10", "starting_structure": "a measured one from the Crystallography Open Database"}, "values": {"band_gap_eV": 7.42, "gap_type": "indirect", "valence_top_at": "near k = (0.1, 0, −0.53)", "conduction_bottom_at": "Γ", "least_direct_gap_eV": 7.46, "least_direct_gap_at": "Γ", "band_gap_with_spin_orbit_eV": 7.42}, "ground_state": {"method": "r²SCAN+rVV10", "program": "dft", "energy_above_hull_meV_per_atom": 1, "band_gap_eV": 6.1, "magnetic_order": "none"}, "notes_on_the_results": {"notes": ["Spin–orbit coupling doesn't change the gap in r²SCAN on this structure, and so is taken not to change HSE06's."]}, "run_times": {"this_property": ["HSE06 single point with band energies (72 atoms, 12 k-points, bands at 7 k-points): 48 s on 32 vCPUs (Intel Xeon).", "r²SCAN single point, 2 runs (72 atoms): 15 s (16 k-points) and 21 s (80 k-points) on 16 vCPUs (Intel Xeon).", "r²SCAN single point with band energies, 2 runs (72 atoms, 16 k-points): 30 s (bands at 21 k-points) and 92 s (bands at 93 k-points) on 16 vCPUs (Intel Xeon).", "r²SCAN+SOC single point with band energies (72 atoms, 16 k-points, with a search for the band edges over many further k-points): 54 s on 16 vCPUs (Intel Xeon).", "Together these used 82 vCPU-minutes.", "Of these, the runs added for a study of the band edges with spin–orbit coupling (methods run: r²SCAN, r²SCAN+SOC) used 57 vCPU-minutes.", "A calculation may also rest on runs that weren't added for it."]}}